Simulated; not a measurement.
{"formula": "Sr4SbAsO", "space_group": "I4mm", "property": "point defect", "of": {"defect": "interstitial H"}, "method": {"name": "r²SCAN+rVV10 supercell at one k-point, searched from several starting structures in PBEsol, corrected for its size, and set against HSE06's band edges", "program": "VASP 6.6.1, with our DFT code for the band edges and the permittivity, and pydefect 0.10.1 for the correction", "known_error": "Hydrogen's levels were 0.07 eV from measured ones on average in eight semiconductors; formation energies were 0.5 eV off for Schottky and Frenkel pairs, nearly all in halides, and a like calculation of neutral oxygen vacancies was 0.8 eV off."}, "notes": ["Charges from +1 to −1 were calculated, in a supercell of 56 atoms whose images lie 9.7 Å apart. There, at one mean-value k-point, away from Γ, VASP relaxed twelve defect structures with PBEsol, and then, with r²SCAN+rVV10, the best at each charge that the defect held. A relaxation stops, often at its first step in the second functional, once it is predicted to gain under 4 meV more in the first or 8 meV in the second, and that gain is counted. One that runs out of steps may have up to 50 meV left. The size correction (after Kumagai and Oba) uses a static permittivity of 14 to 21 by axis.", "H₂ is taken as no richer than at 1000 K and 1 bar, and all else is at 0 K. Steam and hydrogen's other gaseous compounds are counted only as solids at 0 K, so in a crystal that hydrogen reduces easily the true formation energy is higher.", "Only its likeliest places were calculated, so a lower one may have been missed. Only the nearest neighbours are listed, so longer bonds may be left out.", "The remaining notes are on the crystal's structure and ground state.", "The gap in r²SCAN+rVV10 is typically 20 to 30% too narrow, by our tests.", "With spin–orbit coupling a gap in r²SCAN+rVV10 is usually too narrow, so it needn't be nearer the real one than the gap without."], "structure": {"cell": {"a": 4.871, "c": 17.063}, "sites": [["Sr", "2a", 0, 0, 0], ["Sr", "2a", 0, 0, 0.3498], ["Sr", "4b", 0, 0.5, 0.1608], ["Sb", "2a", 0, 0, 0.8039], ["As", "2a", 0, 0, 0.5317], ["O", "2a", 0, 0, 0.1465]], "relaxed_in": "r²SCAN+rVV10", "starting_structure": "a calculated one, made by putting other elements into a structure from the Materials Project or the Crystallography Open Database and relaxing it with the learned potential PET-OMat"}, "values": {"host_band_gap_eV": 1.74, "stable_charges": [1, -1], "transition_levels": [{"charges": "+1/-1", "above_valence_band_eV": 0.8, "below_conduction_band_eV": 0.94}], "formation_energy_with_fermi_level_at_valence_band_top_eV": {"+1": 0.41, "-1": 2.02}, "formation_energy_with_fermi_level_in_mid_gap_eV": 1.15, "growth_for_these_energies": {"favours_the_defect": "most", "chemical_potentials_from_elements_at_0_K_eV": {"H": -0.71}, "in_equilibrium_with": ["H₂ gas at 1000 K and 1 bar"]}}, "ground_state": {"method": "r²SCAN+rVV10", "program": "our DFT code", "energy_above_hull_meV_per_atom": 0, "magnetic_order": "none"}, "notes_on_the_results": {"notes": ["Aligned by the mean electrostatic potential, HSE06's valence-band top lies 0.21 eV below r²SCAN+rVV10's, and its conduction-band bottom 0.09 eV above r²SCAN+rVV10's, whose gap is 1.44 eV with the supercell's settings. These values leave out spin–orbit coupling, which narrows the ground state's gap by 0.13 eV. Unless it is said below, a deep level stays put while those edges move, so its depth changes by that edge's shift.", "The level (+1/−1) takes more than one electron at once (negative U), and there the charge 0 lies 0.48 eV higher with its hole self-trapped (and its self-interaction taken out).", "At a charge of +1, it has 1 As at 1.56 Å. At a charge of −1, it has 4 Sr at 2.48 Å.", "The following capture's numbers are only for information, and aren't settled, since one of its two states is never stable. At a charge of 0 the defect can capture an electron from the conduction-band bottom, which frees 1.42 eV. The atoms then move, by 4.2 amu^½ Å in mass-weighted distance, and give 0.98 eV to phonons, so the emission peaks at 0.45 eV. Of that relaxation, 0.14 eV is the correction for the cell's size, mostly for the ions' polarisation beyond it. The motion and its forces are only those within the cell. By the forces that set off that motion, the phonons' mean energy is 61 meV, and so the Huang–Rhys factor is 16. That makes the band 0.57 eV wide at half its height in the cold, and 0.63 eV at 300 K. The two states' parabolas cross 0.05 eV up, which is the classical barrier to capture without light. Any error in HSE06's gap passes into these energies. This capture is at the level (0/−1), 0.32 eV above the valence-band top and 1.42 eV below the conduction-band bottom. That isn't among the levels above, since the state at a charge of 0 misses being stable by 0.48 eV where it comes nearest. In that state the hole traps itself. 34% of its orbital is on one Sb, with 19% on one H and 6% on one Sr nearby. The Sb's 9 bonds to Sr, of 3.37 to 3.49 Å, change by between −0.02 and +0.09 Å. Of the atoms that hold it, one H and one Sb close from 3.27 to 2.40 Å.", "With the Fermi level at the valence-band top, the formation energy is 1.70 eV at a charge of 0. By these runs that charge is never stable."]}, "run_times": {"this_property": ["Our DFT code, r²SCAN single point, 2 runs (7 atoms): 9 s (75 k-points) and 14 s (243 k-points) on 4 vCPUs (AMD EPYC).", "Our DFT code, r²SCAN single point with band energies, 6 runs (7 atoms, 75 k-points): from 7 s (bands at 6 k-points) to 19 s (bands at 50 k-points) on 4 vCPUs (AMD EPYC), summing to 62 s.", "Our DFT code, HSE06 single point (7 atoms, 72 k-points): 33 s on 16 vCPUs (AMD EPYC).", "Our DFT code, r²SCAN single point with band energies (7 atoms, 147 k-points, bands at 4 k-points): 13 s on 4 vCPUs (Intel Xeon).", "Our DFT code, r²SCAN DFPT Γ-point phonons, permittivity and Born charges with their ground state (7 atoms, 72 k-points, 576-point k-mesh for the density and further k-points of its own for the field's response): 1.9 min on 16 vCPUs (Intel Xeon).", "pydefect, finite-size charge corrections, 19 runs: 2 to 6 s each on 4 vCPUs, summing to 50 s.", "Its runs, timed or not, include those on the perfect crystal, and any on an element, but not those behind its hull of competing phases."]}}